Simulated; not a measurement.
{"formula": "BaLaAgS3", "space_group": "Pnma", "property": "phonon spectrum", "method": {"name": "harmonic phonons by finite displacements in r²SCAN+rVV10", "program": "The DFT code for the forces and phonopy 4.13 for the interpolation, with our own scripts for the force constants and sums", "known_error": "In our tests of r²SCAN on insulators without moments, the highest optical frequency at Γ, without any longitudinal shift, was typically 1.3% from the measured one (91 crystals) and the entropy at 298 K 1.2% (62), with nine in ten within about 6 and 4%, but one soft polar mode was 30% too low."}, "notes": ["The force constants are from frozen waves at 8 distinct wavevectors, on a superlattice that is at least 8 Å across.", "The LO–TO splitting is from Born charges and ε∞ found by perturbation theory with r²SCAN.", "The optical frequencies at Γ are without the shift of the longitudinal modes.", "On a superlattice under 10 Å across the displacements may be off by 5% or more, since it has few of the long waves on which they rest.", "The sums over the modes are given whether or not the crystal survives to each temperature, and leave out anharmonicity and thermal expansion.", "An instability between the calculated wavevectors could be missed, as could a weak one to a uniform strain.", "The Debye temperature is that of a Debye spectrum with the same mean frequency, and can lie far from the usual one, which rests on the sound waves.", "The dispersion's lines are in the reciprocal axes of the conventional cell, and run from Γ up to the wave that doubles the primitive cell. A point with * is interpolated, which is least sure for the lowest branches, and can make a real mode imaginary. At ζ = 0 the longitudinal modes have their shift for that direction. On a superlattice under 10 Å across, a low mode with * can be off by half or more, as one was in our test of HfVGe.", "Wavevectors q are in the reciprocal axes of the conventional cell.", "The remaining notes are on the crystal's structure and ground state.", "r²SCAN+rVV10 puts Cu's and Ag's filled d levels too high, so such a compound's gap is typically 0.6 to 1.1 eV too narrow, and can close."], "caution": "The crystal's structure or ground state is in some doubt; see the notes after the results.", "structure": {"cell": {"a": 10.778, "b": 4.237, "c": 13.64}, "sites": [["Ag", "4c", 0.2388, 0.25, 0.2227], ["Ba", "4c", 0.2713, 0.25, 0.4978], ["La", "4c", 0.0109, 0.25, 0.7407], ["S", "4c", 0.0466, 0.25, 0.1171], ["S", "4c", 0.2568, 0.25, 0.8298], ["S", "4c", 0.4208, 0.25, 0.1067]], "relaxed_in": "r²SCAN+rVV10", "starting_structure": "a calculated one from the Open Quantum Materials Database"}, "values": {"has_imaginary_modes": false, "highest_frequency_cm-1": 280, "optical_frequencies_at_gamma_cm-1": [25, 41, 49, 54, 55, 57, 58, 61, 66, 66, 69, 70, 70, 72, 75, 75, 78, 80, 80, 82, 83, 86, 87, 89, 89, 100, 101, 105, 106, 110, 115, 134, 146, 164, 166, 168, 169, 175, 178, 186, 187, 189, 190, 196, 197, 206, 210, 211, 211, 217, 217, 227, 228, 233, 233, 235, 235, 236, 243, 252, 253, 256, 262, 264, 270, 271, 274, 274, 278], "highest_longitudinal_frequency_at_gamma_cm-1": 280, "frequencies_at_zone_boundary_cm-1": {"q = (0, 0, 1/2)": [20, 20, 31, 31, 42, 42, 48, 48, 56, 56, 58, 58, 66, 66, 70, 70, 74, 74, 77, 77, 82, 82, 83, 83, 85, 85, 92, 92, 97, 97, 108, 108, 120, 120, 141, 141, 165, 165, 168, 168, 176, 176, 187, 187, 189, 189, 197, 197, 209, 209, 213, 213, 222, 222, 232, 232, 233, 233, 235, 235, 246, 246, 258, 258, 260, 260, 270, 270, 274, 274, 278, 278], "q = (1/2, 0, 1/2)": [26, 26, 40, 40, 43, 43, 45, 45, 57, 57, 63, 63, 73, 73, 73, 73, 74, 74, 76, 76, 80, 80, 80, 80, 88, 88, 89, 89, 100, 100, 102, 102, 123, 123, 124, 124, 165, 165, 168, 168, 187, 187, 189, 189, 194, 194, 196, 196, 209, 209, 210, 210, 225, 225, 229, 229, 234, 234, 234, 234, 249, 249, 255, 255, 265, 265, 270, 270, 276, 276, 276, 276], "q = (1/2, 0, 0)": [28, 28, 35, 35, 39, 39, 56, 56, 57, 57, 63, 63, 67, 67, 72, 72, 77, 77, 79, 79, 80, 80, 81, 81, 87, 87, 91, 91, 94, 94, 110, 110, 117, 117, 127, 127, 165, 165, 169, 169, 186, 186, 190, 190, 193, 193, 197, 197, 207, 207, 214, 214, 221, 221, 233, 233, 234, 234, 234, 234, 247, 247, 257, 257, 264, 264, 270, 270, 275, 275, 277, 277], "q = (0, 1/2, 1/2)": [52, 52, 56, 56, 64, 64, 69, 69, 71, 71, 73, 73, 77, 77, 77, 77, 79, 79, 83, 83, 89, 89, 91, 91, 94, 94, 101, 101, 112, 112, 131, 131, 134, 134, 142, 142, 177, 177, 178, 178, 185, 185, 186, 186, 195, 195, 203, 203, 210, 210, 213, 213, 222, 222, 233, 233, 238, 238, 243, 243, 246, 246, 251, 251, 251, 251, 265, 265, 270, 270, 274, 274], "q = (1/2, 1/2, 0)": [53, 53, 53, 53, 68, 68, 68, 68, 71, 71, 71, 71, 78, 78, 78, 78, 82, 82, 82, 82, 88, 88, 88, 88, 101, 101, 101, 101, 119, 119, 119, 119, 137, 137, 137, 137, 178, 178, 178, 178, 186, 186, 186, 186, 199, 199, 199, 199, 211, 211, 211, 211, 230, 230, 230, 230, 241, 241, 241, 241, 246, 246, 246, 246, 259, 259, 259, 259, 272, 272, 272, 272], "q = (1/2, 1/2, 1/2)": [53, 53, 53, 53, 67, 67, 67, 67, 73, 73, 73, 73, 78, 78, 78, 78, 82, 82, 82, 82, 88, 88, 88, 88, 101, 101, 101, 101, 119, 119, 119, 119, 137, 137, 137, 137, 178, 178, 178, 178, 186, 186, 186, 186, 199, 199, 199, 199, 211, 211, 211, 211, 230, 230, 230, 230, 241, 241, 241, 241, 247, 247, 247, 247, 258, 258, 258, 258, 272, 272, 272, 272], "q = (0, 1/2, 0)": [54, 54, 54, 54, 66, 66, 68, 68, 70, 70, 73, 73, 76, 76, 78, 78, 79, 79, 82, 82, 89, 89, 91, 91, 94, 94, 105, 105, 107, 107, 134, 134, 136, 136, 139, 139, 177, 177, 178, 178, 185, 185, 187, 187, 196, 196, 202, 202, 210, 210, 213, 213, 221, 221, 233, 233, 239, 239, 243, 243, 246, 246, 246, 246, 255, 255, 265, 265, 270, 270, 273, 273]}, "dispersion_cm-1": {"(ζ, 0, 0)": {"ζ = 0": [0, 0, 0, 25, 41, 49, 55, 56, 57, 58, 61, 66, 66, 69, 70, 70, 72, 75, 75, 78, 80, 80, 82, 83, 86, 87, 89, 93, 100, 101, 105, 106, 110, 115, 134, 146, 164, 166, 168, 169, 178, 186, 187, 189, 190, 196, 196, 197, 206, 210, 211, 217, 217, 227, 228, 233, 233, 235, 235, 236, 243, 252, 253, 256, 262, 264, 270, 271, 274, 274, 278, 280], "ζ = 1/4*": [14, 18, 24, 37, 45, 49, 50, 51, 51, 60, 64, 65, 66, 67, 68, 72, 73, 78, 78, 78, 80, 80, 81, 82, 86, 87, 90, 92, 96, 100, 104, 108, 114, 116, 128, 140, 164, 165, 168, 169, 184, 186, 187, 189, 190, 196, 196, 197, 205, 210, 211, 216, 218, 226, 228, 233, 233, 234, 235, 239, 241, 253, 254, 255, 262, 264, 272, 272, 273, 275, 276, 279], "ζ = 1/2": [28, 28, 35, 35, 39, 39, 56, 56, 57, 57, 63, 63, 67, 67, 72, 72, 77, 77, 79, 79, 80, 80, 81, 81, 87, 87, 91, 91, 94, 94, 110, 110, 117, 117, 127, 127, 165, 165, 169, 169, 186, 186, 190, 190, 193, 193, 197, 197, 207, 207, 214, 214, 221, 221, 233, 233, 234, 234, 234, 234, 247, 247, 257, 257, 264, 264, 270, 270, 275, 275, 277, 277]}, "(0, ζ, 0)": {"ζ = 0": [0, 0, 0, 25, 41, 49, 54, 55, 57, 58, 61, 66, 66, 69, 70, 70, 72, 75, 75, 78, 80, 80, 82, 83, 86, 87, 89, 89, 100, 101, 105, 106, 110, 115, 134, 146, 164, 168, 169, 175, 178, 182, 187, 189, 190, 196, 197, 206, 210, 211, 211, 217, 217, 224, 227, 228, 233, 233, 235, 236, 243, 252, 253, 256, 262, 264, 270, 271, 274, 275, 278, 279], "ζ = 1/4*": [44, 44, 50, 54, 56, 57, 58, 60, 63, 67, 67, 68, 70, 73, 77, 79, 81, 83, 84, 87, 88, 88, 92, 94, 95, 99, 101, 102, 105, 106, 112, 114, 115, 121, 133, 140, 172, 178, 180, 183, 185, 185, 186, 192, 196, 199, 203, 204, 205, 206, 212, 213, 216, 222, 227, 228, 239, 239, 242, 242, 242, 243, 253, 254, 256, 263, 263, 264, 264, 264, 271, 275], "ζ = 1/2": [54, 54, 54, 54, 66, 66, 68, 68, 70, 70, 73, 73, 76, 76, 78, 78, 79, 79, 82, 82, 89, 89, 91, 91, 94, 94, 105, 105, 107, 107, 134, 134, 136, 136, 139, 139, 177, 177, 178, 178, 185, 185, 187, 187, 196, 196, 202, 202, 210, 210, 213, 213, 221, 221, 233, 233, 239, 239, 243, 243, 246, 246, 246, 246, 255, 255, 265, 265, 270, 270, 273, 273]}, "(0, 0, ζ)": {"ζ = 0": [0, 0, 0, 25, 41, 49, 54, 55, 57, 58, 61, 66, 66, 69, 70, 70, 72, 75, 75, 78, 80, 80, 82, 83, 87, 87, 89, 89, 100, 101, 105, 106, 110, 130, 134, 146, 164, 166, 168, 169, 175, 178, 186, 187, 189, 190, 196, 197, 206, 211, 211, 217, 217, 226, 228, 233, 233, 235, 235, 236, 243, 252, 253, 256, 259, 264, 270, 271, 274, 275, 278, 278], "ζ = 1/4*": [11, 16, 22, 25, 42, 43, 51, 56, 56, 60, 61, 62, 62, 69, 70, 70, 71, 76, 77, 79, 79, 81, 82, 83, 85, 86, 89, 93, 98, 100, 106, 109, 111, 127, 136, 145, 164, 166, 168, 169, 175, 178, 186, 187, 189, 190, 196, 197, 207, 211, 211, 216, 219, 226, 228, 233, 233, 235, 235, 235, 244, 249, 256, 257, 259, 263, 270, 271, 274, 274, 278, 278], "ζ = 1/2": [20, 20, 31, 31, 42, 42, 48, 48, 56, 56, 58, 58, 66, 66, 70, 70, 74, 74, 77, 77, 82, 82, 83, 83, 85, 85, 92, 92, 97, 97, 108, 108, 120, 120, 141, 141, 165, 165, 168, 168, 176, 176, 187, 187, 189, 189, 197, 197, 209, 209, 213, 213, 222, 222, 232, 232, 233, 233, 235, 235, 246, 246, 258, 258, 260, 260, 270, 270, 274, 274, 278, 278]}}, "density_of_states": {"bin_width_cm-1": 20, "percent_of_modes": [0, 2, 7, 15, 14, 7, 5, 0, 5, 11, 7, 9, 10, 9]}, "mean_frequency_cm-1": 154, "mean_frequency_by_element_cm-1": {"Ag": 91, "Ba": 81, "La": 114, "S": 212}, "debye_temperature_of_the_mean_frequency_K": 295, "widest_gap_cm-1": 18, "branch_groups": [{"branches": 36, "range_cm-1": [0, 146], "kinetic_energy_percent": {"Ba": 33, "Ag": 30, "La": 28}}, {"branches": 36, "range_cm-1": [164, 280], "kinetic_energy_percent": {"S": 91}}], "zero_point_energy_meV_per_atom": 28.6, "vibrational_free_energy_meV_per_atom": {"50 K": 28, "100 K": 23, "200 K": 1, "298 K": -32, "600 K": -177, "1000 K": -428}, "vibrational_entropy_J_per_K_mol_atoms": {"50 K": 5.2, "100 K": 14.0, "200 K": 27.7, "298 K": 36.8, "600 K": 53.8, "1000 K": 66.4}, "isochoric_heat_capacity_J_per_K_mol_atoms": {"50 K": 8.9, "100 K": 16.7, "200 K": 22.1, "298 K": 23.6, "600 K": 24.6, "1000 K": 24.8}, "isochoric_specific_heat_at_298_K_J_per_g_K": 0.295, "mean_on_site_force_constant_N_per_m": {"Ag": 69, "Ba": 62, "La": 126, "S": 90}, "rms_displacement_along_one_axis_at_298_K_Å": {"Ag": 0.115, "Ba": 0.112, "La": 0.089, "S": 0.099}, "rms_displacement_along_one_axis_at_0_K_Å": {"Ag": 0.045, "Ba": 0.042, "La": 0.036, "S": 0.053}, "rms_displacement_by_axis_at_298_K_Å": {"Ag": {"a": 0.107, "b": 0.115, "c": 0.121}, "Ba": {"a": 0.14, "b": 0.091, "c": 0.098}, "La": {"a": 0.083, "b": 0.078, "c": 0.103}, "S": {"a": 0.103, "b": 0.094, "c": 0.1}}}, "ground_state": {"method": "r²SCAN+rVV10", "program": "dft", "energy_above_hull_meV_per_atom": 0, "magnetic_order": "none"}, "notes_on_the_results": {"notes": ["The zone's boundary is listed only where a wave doubles the cell. The softest mode there has 29% of its kinetic energy on La, 29% on Ba, 23% on Ag and 20% on S, and moves the atoms mostly along a.", "The remaining notes are on the crystal's structure and ground state.", "Learned potentials relaxed some other structures of this formula and put them higher, and DFT didn't calculate them, so one may still be lower."]}, "run_times": {"this_property": ["r²SCAN+rVV10 single point, 98 runs: from 14 s (24 atoms, 48 k-points) to 2.9 min (48 atoms, 24 k-points) on 16 vCPUs, summing to 82 min.", "r²SCAN DFPT permittivity and Born charges with their ground state (24 atoms, 32 k-points, further k-points of its own for the field's response): 41 s on 16 vCPUs (AMD EPYC).", "phonopy, phonon spectrum and thermal properties from given force constants (24 atoms): 4 s on 4 vCPUs (AMD EPYC).", "phonopy, phonon density of states from given force constants (24 atoms): 2 s on 4 vCPUs (AMD EPYC).", "phonopy, phonon dispersion from given force constants (24 atoms): 2 s on 4 vCPUs (AMD EPYC).", "Together these used 22 vCPU-hours."]}}